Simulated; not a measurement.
{"material": "TiSi on BP(001)", "family": "semiconductors under one contact", "design": {"semiconductor": "BP", "face": "(001)", "contact": "TiSi"}, "name": "TiSi on BP(001)", "semiconductor": "BP", "semiconductor_face": "(001)", "contact": "TiSi", "contact_structure": "FeB type", "contact_space_group": "Pnma", "spin": "none, so any magnetic order is left out", "terminating_element": null, "segregated_element": null, "method": "Periodic cells of alternating semiconductor and contact, each with two interfaces and its own orientation of the contact, which takes the strain. The learned potential PET-MAD chose each cell's endings and arrangement. Our DFT code then relaxed all but the semiconductor's middle in r²SCAN (PAW, 480 eV). A barrier joins r²SCAN's Fermi level to the bulk's HSE06 band edges through the electrostatic potential in that middle, with spin–orbit coupling in the valence edge. It and the interface energy are means of the cell's two interfaces. The interface energy is against the bulk semiconductor and the strained contact, whose strain energy is the learned potential's, at the chemical potentials given, which are in the middle of any range that is left free, and against the pure element for any added atoms. That with no reservoir has each cell at the potentials that favour it least, of those that the two crystals allow. A relaxation has settled once its forces are under 0.12 eV/Å and the next step promises under 0.03 eV, or once they are under 0.35 eV/Å and two steps have gained under 0.03 eV.", "check_against_measurements": {"summary": "The calculated electron barriers were compared with 84 published values, for cleanly laid metals and a few silicides on 16 semiconductors, and their difference between two semiconductors under one contact was 0.42 eV off (root mean square), or 0.38 eV without two partly finished cases. Diamond, SiC, GaN and ZnO were then set aside, as their barriers had been 0.6 to 1.2 eV off in separate checks of changing the contact, and on the other eleven it was 0.30 eV off, against 0.58 eV for predicting none, with barriers that were 0.16 eV too low on average, and nearly 0.4 eV on ZnS, ZnTe and CdTe. The difference between two contacts on one III–V crystal was worse than predicting none, and so was that between two nitrides or other such compounds on Si or Ge. On Ge, counting a later comparison, six of the seven contacts that were calculated under 0.35 eV measure 0.49 to 0.60. The ordered alloys, InAs, GaSb, AlSb, AlP, BP, BAs, BeTe, CdSe, the polar faces of CdS, compound contacts on any of these but Si and Ge, hole barriers, interface energies and the effect of changing the face are unchecked.", "properties": {"electron barrier": {"bar": "missed, with an error in a change of 0.42 eV, against a bar of 0.40 and 1.50 for predicting no change, once two partly finished cases are counted", "least_change_taken_as_resolved": "0.45 eV"}}, "failed": {"a barrier's change between two contacts on one III–V crystal": "an error in a change of 0.22 eV, against a bar of 0.40 and 0.17 for predicting no change", "a barrier's change between two nitrides or other such compounds on Si or Ge": "an error in a change of 0.36 eV, against a bar of 0.40 and 0.26 for predicting no change"}}, "notes": ["with one cell, the barrier is that of the arrangement found, and another search could give a different one", "every interface is clean and at 0 K; the search lets the outer 3 to 4 Å of each crystal mix, which for a reactive metal can take up most or all of the contact, as that may be only 11 Å thick", "the search is short and can miss the lowest arrangement, and the barriers have no image lowering or band bending", "the k-mesh is shifted to leave out the zone's centre, so states at a band's very edge aren't sampled; a negative barrier means that the Fermi level lies in the band, and its size is rough", "VASP supplied the band edges' small steps from the k-mesh to the true extrema, and the spin–orbit shift"], "caution": "Some of these results are doubtful; see the notes after them.", "electron_barrier_eV": 0.78, "hole_barrier_eV": 1.17, "hse06_band_gap_eV": 1.95, "interface_energy_J_per_m2": 1.12, "interface_energy_with_no_reservoir_J_per_m2": 2.38, "values_are": "means over the cells", "cells_without_a_result": 0, "barrier_standard_error_eV": 0.14, "barrier_standard_error_is": "from the 0.14 eV by which such a contact's cells usually scatter", "chemical_potentials_against_the_elements_eV": {"B": -0.48, "P": -0.48, "Ti": -0.8, "Si": -0.8}, "cells": [{"contact_face": "(011)", "contact_strains_percent": [3.9, -1.5], "area_angstrom2": 41.1, "formula": "B36P41Si16Ti21", "electron_barrier_eV": 0.78, "hole_barrier_eV": 1.17, "interface_energy_J_per_m2": 1.12, "rough_electron_barriers_at_the_semiconductors_upper_and_lower_faces_from_the_field_in_its_middle_eV": [0.65, 0.91], "k_mesh": [4, 4, 1], "largest_force_eV_per_angstrom": 0.07, "relaxation_settled": true, "thickest_mixed_layer_angstrom": 0.3, "contact_atoms": 37, "contact_atoms_over_3.6_angstrom_from_the_semiconductors": 24, "structure_from_the_learned_potential": {"lattice_angstrom": [[6.409, 0.0, 0.0], [0.0, 6.409, 0.0], [-0.786, -3.104, 36.054]], "species": ["Ti", "Ti", "Si", "Si", "Si", "Si", "Ti", "Ti", "Ti", "Ti", "P", "P", "P", "P", "B", "B", "B", "B", "P", "P", "P", "P", "B", "B", "B", "B", "P", "P", "P", "P", "B", "B", "B", "B", "P", "P", "P", "P", "B", "B", "B", "B", "P", "P", "P", "P", "B", "B", "B", "B", "P", "P", "P", "P", "B", "B", "B", "B", "P", "P", "P", "P", "B", "B", "B", "B", "P", "P", "P", "P", "B", "B", "B", "B", "P", "P", "P", "P", "B", "B", "B", "B", "P", "P", "P", "P", "Ti", "P", "Ti", "Ti", "Ti", "Ti", "Si", "Si", "Si", "Si", "Ti", "Ti", "Ti", "Ti", "Si", "Si", "Si", "Si", "Ti", "Ti", "Ti", "Ti", "Si", "Si", "Si", "Si", "Ti", "Ti"], "cartesian_positions_angstrom": [[1.29, 4.325, -14.383], [4.493, 5.284, -14.383], [3.352, 2.959, -13.588], [0.146, 0.244, -13.588], [5.677, 3.451, -12.949], [2.472, 6.161, -12.949], [4.545, 1.194, -12.246], [1.34, 2.009, -12.246], [0.252, 5.195, -11.461], [3.457, 4.416, -11.462], [1.637, 0.267, -10.245], [4.841, 2.935, -10.244], [4.782, 6.35, -10.222], [1.577, 3.263, -10.223], [0.008, 6.386, -9.085], [3.213, 3.23, -9.086], [3.201, 6.409, -9.066], [6.406, 3.206, -9.066], [0.014, 1.591, -7.947], [3.219, 1.616, -7.948], [6.399, 4.804, -7.93], [3.194, 4.811, -7.931], [4.816, 1.614, -6.81], [1.611, 1.593, -6.811], [4.8, 4.823, -6.8], [1.595, 4.793, -6.8], [1.606, -0.007, -5.671], [1.602, 3.194, -5.668], [4.806, 0.011, -5.668], [4.811, 3.212, -5.67], [3.206, 3.203, -4.535], [3.205, 0.001, -4.533], [6.41, 3.205, -4.533], [6.411, 0.003, -4.535], [3.205, 4.807, -3.399], [3.205, 1.602, -3.399], [6.409, 4.807, -3.399], [6.409, 1.602, -3.399], [4.807, 1.602, -2.266], [4.807, 4.807, -2.266], [1.602, 1.602, -2.266], [1.602, 4.807, -2.266], [4.807, 3.205, -1.133], [4.807, 0.0, -1.133], [1.602, 3.205, -1.133], [1.602, 0.0, -1.133], [0.0, 0.0, 0.0], [0.0, 3.205, 0.0], [3.205, 0.0, 0.0], [3.205, 3.205, 0.0], [0.0, 1.602, 1.133], [0.0, 4.807, 1.133], [3.205, 1.602, 1.133], [3.205, 4.807, 1.133], [1.602, 4.807, 2.266], [1.602, 1.602, 2.266], [4.807, 4.807, 2.266], [4.807, 1.602, 2.266], [1.602, 0.0, 3.399], [1.602, 3.205, 3.399], [4.807, 0.0, 3.399], [4.807, 3.205, 3.399], [3.204, 3.205, 4.531], [3.2, 0.001, 4.534], [0.0, 3.204, 4.537], [0.004, -0.001, 4.536], [3.2, 4.803, 5.664], [3.196, 1.607, 5.667], [0.009, 4.805, 5.671], [-0.001, 1.6, 5.674], [4.806, 4.814, 6.783], [4.796, 1.592, 6.8], [1.601, 1.606, 6.816], [1.612, 4.8, 6.82], [4.807, 3.216, 7.904], [1.613, 6.409, 7.932], [4.791, 6.394, 7.935], [1.605, 3.2, 7.984], [6.406, 6.384, 9.022], [6.375, 3.236, 9.079], [3.25, 3.209, 9.092], [3.204, 6.352, 9.098], [6.346, 1.511, 10.2], [3.344, 1.547, 10.241], [0.015, 4.902, 10.267], [3.067, 4.782, 10.296], [4.922, 3.212, 11.018], [1.63, 2.177, 11.302], [1.403, 4.387, 12.18], [4.512, 5.526, 12.207], [0.199, 1.24, 12.986], [3.414, 2.117, 13.06], [5.493, 3.568, 13.529], [2.319, 6.235, 13.627], [4.602, 0.371, 14.36], [1.35, 3.034, 14.362], [0.258, 5.384, 15.084], [3.466, 4.416, 15.102], [2.444, 1.195, 15.824], [5.63, 2.214, 15.817], [4.52, 6.213, 16.639], [1.31, 3.598, 16.638], [0.402, 0.395, 17.23], [3.603, 3.009, 17.243], [2.476, 5.393, 18.027], [5.68, 4.416, 18.026], [4.674, 1.214, 18.756], [1.467, 2.187, 18.758], [0.339, 6.219, 19.537], [3.541, 3.594, 19.542], [2.638, 0.39, 20.153], [5.842, 3.012, 20.154], [4.708, 5.393, 20.951], [1.501, 4.419, 20.954]]}, "structure_relaxed_in_r2scan": {"lattice_angstrom": [[6.409, 0.0, 0.0], [0.0, 6.409, 0.0], [-0.822, -3.094, 36.054]], "species": ["Ti", "Ti", "Si", "Si", "Si", "Si", "Ti", "Ti", "Ti", "Ti", "P", "P", "P", "P", "B", "B", "B", "B", "P", "P", "P", "P", "B", "B", "B", "B", "P", "P", "P", "P", "B", "B", "B", "B", "P", "P", "P", "P", "B", "B", "B", "B", "P", "P", "P", "P", "B", "B", "B", "B", "P", "P", "P", "P", "B", "B", "B", "B", "P", "P", "P", "P", "B", "B", "B", "B", "P", "P", "P", "P", "B", "B", "B", "B", "P", "P", "P", "P", "B", "B", "B", "B", "P", "P", "P", "P", "Ti", "P", "Ti", "Ti", "Ti", "Ti", "Si", "Si", "Si", "Si", "Ti", "Ti", "Ti", "Ti", "Si", "Si", "Si", "Si", "Ti", "Ti", "Ti", "Ti", "Si", "Si", "Si", "Si", "Ti", "Ti"], "cartesian_positions_angstrom": [[1.326, 4.322, -14.354], [4.529, 5.292, -14.351], [3.367, 2.962, -13.573], [0.161, 0.242, -13.572], [5.709, 3.415, -12.948], [2.503, 6.202, -12.946], [4.575, 1.171, -12.226], [1.37, 2.035, -12.228], [0.242, 5.157, -11.44], [3.446, 4.455, -11.44], [1.665, 0.249, -10.294], [4.869, 2.955, -10.295], [4.786, 6.34, -10.202], [1.58, 3.272, -10.203], [0.028, 6.363, -9.104], [3.232, 3.25, -9.104], [3.191, 6.413, -9.072], [6.396, 3.2, -9.072], [0.013, 1.579, -7.967], [3.217, 1.625, -7.967], [6.395, 4.797, -7.931], [3.19, 4.817, -7.931], [4.815, 1.609, -6.824], [1.611, 1.596, -6.824], [4.797, 4.823, -6.797], [1.593, 4.79, -6.798], [1.604, -0.005, -5.678], [1.598, 3.194, -5.672], [4.802, 0.01, -5.672], [4.808, 3.21, -5.677], [3.204, 3.2, -4.538], [3.203, 0.002, -4.535], [6.408, 3.203, -4.535], [6.409, 0.005, -4.538], [3.205, 4.807, -3.399], [3.205, 1.602, -3.399], [6.409, 4.807, -3.399], [6.409, 1.602, -3.399], [4.807, 1.602, -2.266], [4.807, 4.807, -2.266], [1.602, 1.602, -2.266], [1.602, 4.807, -2.266], [4.807, 3.205, -1.133], [4.807, 0.0, -1.133], [1.602, 3.205, -1.133], [1.602, 0.0, -1.133], [0.0, 0.0, 0.0], [0.0, 3.205, 0.0], [3.205, 0.0, 0.0], [3.205, 3.205, 0.0], [0.0, 1.602, 1.133], [0.0, 4.807, 1.133], [3.205, 1.602, 1.133], [3.205, 4.807, 1.133], [1.602, 4.807, 2.266], [1.602, 1.602, 2.266], [4.807, 4.807, 2.266], [4.807, 1.602, 2.266], [1.602, 0.0, 3.399], [1.602, 3.205, 3.399], [4.807, 0.0, 3.399], [4.807, 3.205, 3.399], [3.204, 3.203, 4.532], [3.2, -0.0, 4.538], [0.0, 3.203, 4.538], [0.004, -0.001, 4.538], [3.202, 4.8, 5.668], [3.199, 1.607, 5.674], [0.007, 4.805, 5.674], [-0.002, 1.601, 5.679], [4.807, 4.806, 6.79], [4.798, 1.591, 6.81], [1.6, 1.611, 6.819], [1.61, 4.801, 6.822], [4.813, 3.212, 7.926], [1.615, 6.413, 7.938], [4.794, 6.388, 7.937], [1.604, 3.206, 7.989], [6.412, 6.384, 9.025], [6.392, 3.236, 9.102], [3.235, 3.211, 9.094], [3.203, 6.356, 9.099], [6.364, 1.486, 10.224], [3.345, 1.546, 10.227], [0.017, 4.936, 10.309], [3.06, 4.796, 10.31], [4.95, 3.206, 11.017], [1.659, 2.188, 11.338], [1.437, 4.384, 12.21], [4.542, 5.514, 12.214], [0.205, 1.232, 12.992], [3.427, 2.162, 13.105], [5.51, 3.578, 13.549], [2.339, 6.245, 13.636], [4.619, 0.383, 14.367], [1.34, 3.032, 14.392], [0.27, 5.415, 15.074], [3.473, 4.404, 15.089], [2.448, 1.208, 15.837], [5.623, 2.243, 15.834], [4.514, 6.211, 16.644], [1.304, 3.623, 16.648], [0.412, 0.405, 17.238], [3.605, 3.024, 17.254], [2.487, 5.424, 18.036], [5.689, 4.408, 18.03], [4.67, 1.205, 18.771], [1.464, 2.22, 18.773], [0.332, 6.232, 19.548], [3.538, 3.602, 19.554], [2.642, 0.407, 20.17], [5.845, 3.018, 20.171], [4.712, 5.414, 20.953], [1.507, 4.422, 20.951]]}}], "notes_on_the_results": {"notes": ["in cell 1 the two interfaces together are rich in the semiconductor's anions, as the search could choose among a face's endings and add atoms; a real contact with fewer to draw on could have another barrier", "the search could add or remove atoms at the chemical potentials given, as if from a reservoir, and the interface energy includes what that gained; had the two crystals been their only source, with pure elements left over, the same cells would give 2.38 J/m², or less if those elements reacted in turn"]}, "run_times": ["structure search with the learned potential PET-MAD, 2 runs (114 to 173 atoms): 682 to 977 s each on 16 vCPUs (AMD EPYC).", "r²SCAN relaxation in our DFT code (114 atoms): 68 s on 16 vCPUs (Intel Xeon).", "r²SCAN single point in our DFT code (114 atoms): 142 s on 16 vCPUs (AMD EPYC)."]}